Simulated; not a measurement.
{"formula": "BaNiO3", "space_group": "P6_3/mmc", "property": "point defect", "of": {"defect": "interstitial O"}, "method": {"name": "DD-RSH-CAM supercell at one k-point, with the atoms held where r²SCAN left them after a search in PBEsol, and corrected for its size", "program": "VASP 6.6.1, with our DFT code for the band gap and the permittivities, and pydefect 0.10.1 for the correction", "known_error": "This sort of defect wasn't checked systematically, but donors' levels deeper than 0.1 eV were 0.4 eV from measured ones on average, and anion vacancies' 0.2 eV."}, "notes": ["Charges from 0 to −2 were calculated, in a supercell of 60 atoms whose images lie 9.6 Å apart. There, at one mean-value k-point, away from Γ, VASP relaxed nine defect structures with PBEsol, and then, with r²SCAN, the best at each charge that the defect held. A relaxation stops, often at its first step in the second functional, once it is predicted to gain under 4 meV more in the first or 8 meV in the second, and that gain is counted. One that runs out of steps may have up to 50 meV left. The size correction (after Kumagai and Oba) uses a static permittivity of 12 to 103 by axis.", "VASP then ran DD-RSH-CAM on three of the defect's structures and on the perfect cell, with the atoms held. Those are the states that were stable in r²SCAN or might become so, and the hybrid hasn't tested any other charge. The valence-band top is the perfect cell's highest level, moved by r²SCAN's step from its k-point to the true top, and the gap of 4.3 eV is DD-RSH-CAM's by our DFT code. DD-RSH-CAM's share of exact exchange falls from 100% at short range to 18% at long range, which is the inverse of the crystal's electronic permittivity, and is half way between at 0.3 Å. Where a band edge is made of d levels whose shell isn't full, DD-RSH-CAM's gap can be far too wide: by 1 to 3 eV in the monoxides from MnO to NiO (Liu et al., 2020, J. Phys.: Condens. Matter 32, 015502). In our tests it is 0.7 eV too wide in TiO₂, whose shell is empty, and in LiCoO₂, whose cobalt has no moment, it is 6.5 eV where HSE06 gives 4.2.", "The remaining notes are on the crystal's structure and ground state.", "The gap in r²SCAN is typically 20 to 30% too narrow, by our tests."], "caution": "Some of these results are doubtful; see the notes after them.", "structure": {"cell": {"a": 5.65, "c": 4.779}, "sites": [["Ba", "2c", "1/3", "2/3", 0.25], ["Ni", "2a", 0, 0, 0], ["O", "6h", 0.8533, 0.7066, 0.25]], "relaxed_in": "r²SCAN", "starting_structure": "a measured one from the Crystallography Open Database"}, "values": {"host_band_gap_eV": 4.32, "stable_charges": null, "transition_levels": [{"charges": "0/-1", "above_valence_band_eV": null, "below_conduction_band_eV": null}]}, "ground_state": {"method": "r²SCAN", "program": "our DFT code", "energy_above_hull_meV_per_atom": 0, "magnetic_order": "none"}, "notes_on_the_results": {"notes": ["The study in r²SCAN has these doubts. At a charge of −1, but for the move of the conduction-band bottom to HSE06's, electrons are bound hardly more deeply than in the perfect crystal, if at all, and may lie on the host. So that charge isn't counted. Whether a charge more negative than 0 is stable isn't known, since that turns on an energy that this method can't give. The hybrid ran only on its structures, so a level beside a charge of −1 isn't settled here either.", "As the Fermi level rises through the gap, the defect's charge seems to go from 0 to −1. (0/−1) isn't settled: at a charge of 0, a further hole may well be held like the one before it, but this method can't show by how much. It isn't known whether the defect can turn positive.", "Counting from the valence-band top, the study from r²SCAN's energies, in HSE06's gap of 3.3 eV, has (0/−1) at 2.49 eV. That puts (0/−1) 0.76 eV below HSE06's conduction-band bottom. Not all of that study's levels are settled.", "At a charge of −1, with one unpaired electron, it has 1 O at 1.38 Å, and one O atom has moved 0.8 Å away from it.", "At a charge of −1, DD-RSH-CAM leaves a force of 3.6 eV/Å, net of any in the perfect cell, on an atom, so that state might gain up to some tenths of an eV by relaxing.", "At a charge of −1 the host's own atoms have taken moments in the hybrid, which the runs without spin lack. That can make it far too stable, so these levels and energies can't be trusted.", "These further numbers aren't settled. By DD-RSH-CAM's own states, at 0, −1 and −2, (0/−1) lies 1.63 eV inside the valence band.", "Each charge's spin was chosen in PBEsol, at a k-point that splits degenerate levels, so a higher one may be the true one. Only its likeliest places were calculated, so a lower one may have been missed. Only the nearest neighbours are listed, so longer bonds may be left out. The host's Ni may turn high-spin beside a defect, which wasn't sought, so lower states may have been missed."]}, "run_times": {"this_property": ["Our DFT code, r²SCAN DFPT permittivity and Born charges with their ground state (10 atoms, 150 k-points, further k-points of its own for the field's response): 7 s on 16 vCPUs (Intel Xeon).", "Our DFT code, RPA@r²SCAN dielectric matrix at one q-point with its ground state (10 atoms, 2×2×2 k-mesh, 1,186 empty bands, 150 eV screening cutoff): 15 s on 16 vCPUs (AMD EPYC).", "Our DFT code, DD-RSH-CAM single point (10 atoms, 80 k-points): 19 s on 16 vCPUs (AMD EPYC).", "Our DFT code, DD-RSH-CAM's screened stand-in single point with band energies, 2 runs (10 atoms, 80 k-points): 28 s (bands at 1 k-point) and 36 s (bands at 2 k-points) on 16 vCPUs (AMD EPYC).", "Our DFT code, r²SCAN single point (10 atoms, 80 k-points): 6 s on 4 vCPUs (AMD EPYC).", "Our DFT code, HSE06 single point with band energies (10 atoms, 80 k-points, bands at 2 k-points): 32 s on 16 vCPUs (AMD EPYC).", "Our DFT code, r²SCAN single point with band energies (10 atoms, 150 k-points, bands at 4 k-points): 6 s on 4 vCPUs (AMD EPYC).", "Our DFT code, r²SCAN DFPT Γ-point phonons, permittivity and Born charges with their ground state (10 atoms, 150 k-points, further k-points of its own for the field's response): 18 s on 16 vCPUs (AMD EPYC).", "Our DFT code, r²SCAN DFPT Γ-point phonons with their ground state (10 atoms, 576 k-points): 37 s on 16 vCPUs (AMD EPYC).", "pydefect, finite-size charge corrections, 8 runs: 2 to 3 s each on 4 vCPUs, summing to 21 s.", "Its runs, timed or not, include those on the perfect crystal, and the semilocal search for the defect's structures."]}}